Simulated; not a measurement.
{"formula": "Ca2AcSbO6", "space_group": "Pc", "property": "refractive index and optical absorption", "method": {"name": "r²SCAN by independent particles, moved to HSE06's gap, without excitons, local fields, phonons or spin–orbit coupling", "program": "dft", "known_error": "In our tests on 54 crystals with direct gaps over 1.2 eV, it missed the refractive index measured below the gap by 3% on average, while Abbe numbers were about a quarter too high, and absorption near the edge was often only half the measured."}, "notes": ["If p, d or f levels of Sb form a band edge, spin–orbit coupling mixes them, which can brighten a weak or forbidden transition, though not one that parity forbids.", "The remaining notes are on the crystal's structure and ground state.", "The gap in r²SCAN is typically 20 to 30% too narrow, by our tests."], "values": {"refractive_index_at_long_wavelengths": 1.89, "electronic_permittivity": 3.58, "refractive_index_at_589_nm": 1.92, "refractive_index_at_589_nm_by_polarisation": {"nearly perpendicular to the ab plane": 1.91, "along b": 1.92, "at 7° from a": 1.93}, "birefringence_at_long_wavelengths": 0.018, "birefringence_at_589_nm": 0.019, "abbe_number": 48, "onset_of_direct_absorption_at_1_per_μm_eV": 5.88, "onset_above_band_gap_eV": 0.37, "onset_of_direct_absorption_at_10_per_μm_eV": 6.34, "direct_absorption_at_589_nm_per_μm": 0, "efficiency_of_an_ideal_solar_cell_0.5_μm_thick_by_direct_absorption_percent": 0.0}, "structure": {"cell": {"a": 5.749, "b": 5.918, "c": 10.029, "beta": 124.78}, "sites": [["Ca", "2a", 0, 0.1963, 0], ["Ca", "2a", 0.2639, 0.2498, 0.7478], ["Ac", "2a", 0.5227, 0.2909, 0.4958], ["Sb", "2a", 0.761, 0.2488, 0.2447], ["O", "2a", 0.0824, 0.2034, 0.4763], ["O", "2a", 0.4211, 0.2842, 0.0164], ["O", "2a", 0.5338, 0.0556, 0.2914], ["O", "2a", 0.6467, 0.4697, 0.8059], ["O", "2a", 0.8946, 0.02, 0.6866], ["O", "2a", 0.9915, 0.4332, 0.1939]], "relaxed_in": "r²SCAN", "starting_structure": "a guess, made by putting other elements into another crystal's structure, and relaxing or resizing it with learned potentials"}, "ground_state": {"method": "r²SCAN", "program": "dft", "energy_above_hull_meV_per_atom": 0, "magnetic_order": "none"}, "notes_on_the_results": {"notes": ["Every transition is moved up by 1.00 eV, which makes the least direct gap 5.73 eV, as in HSE06. The band gap in HSE06 is 5.51 eV, and without phonons nothing is absorbed between the two.", "The transition across r²SCAN's least direct gap, at Γ, is weak: its Kane energy 2|p|²/m is 0.12 eV, as a mean over polarisations. The first transition at that point whose mean Kane energy is 1 eV or more lies 0.15 eV higher.", "The polarisations' onsets lie close together: their spread, from where one reaches 1 per μm to where all do, is 0.06 eV.", "Up to 13 eV, the mean ε₂, smoothed by 0.1 eV, has peaks of 5.8 at 8.9 eV and 6.7 at 10.2 eV.", "The onsets share the error of HSE06's gap. In our tests on crystals other than halides to which it gave 4 to 6 eV, HSE06 missed 14 measured band gaps by 0.4 eV on average, nearly always too narrow, and 28 edges of absorption by as much, either way."]}, "run_times": {"this_property": ["HSE06 single point with band energies (20 atoms, 24 k-points, bands at 6 k-points): 25 s on 32 vCPUs (AMD EPYC).", "r²SCAN single point with independent-particle optics, 2 runs (20 atoms, 75 k-points): 1.8 min (1 k-point for the optics, 82 empty bands) and 27 min (105 empty bands, k·p interpolation between the k-points) on 4 vCPUs (Intel Xeon).", "Together these used 2.1 vCPU-hours."]}}